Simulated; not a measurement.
{"formula": "Pd7ZnSb2Te2", "space_group": "I4/mmm", "property": "optical response and colour of a metal", "method": {"name": "r²SCAN", "program": "dft", "known_error": "In our tests on 21 metals, its reflectance near 633 nm missed the measured one by 4 percentage points in the median, but by 19 to 28 in copper, TiN and AuAl₂, and in an earlier test by 38 in VN."}, "notes": ["The spectrum is that of independent particles, without local fields or spin–orbit coupling. The free electrons' damping isn't calculated, but taken as 0.1 eV. The transitions between bands are smeared by 0.1 eV, and their lifetimes, which would smooth peaks and dips, are left out.", "A reflectance is a flat surface's at normal incidence, and the colour is that of its mirror reflection in daylight. They and ε are means over polarisations. The film is free-standing and has that mean ε, and the sunlight is AM1.5G. The sphere is far smaller than the wavelength, and a value for a range is a mean over photon energy.", "The lowest plasmon is taken as the first energy at which ε₁ rises through zero with an ε₂ under 2, or under 5 if that zero is sharp. The strongest peak of energy loss can lie far higher. Over 8 eV ε₁ often grazes zero, so the plasmon can be many eV wide, and another zero could have counted. Its energy hasn't been tested against measurement."], "values": {"unscreened_plasma_energy_of_free_electrons_eV": 4.84, "least_unscreened_plasma_energy_over_polarisations_eV": 2.61, "polarisation_of_plasmon_and_onset": "across c", "lowest_plasmon_eV": 14.36, "interband_onset_eV": null, "reflectance_percent": {"450 nm": 59, "550 nm": 62, "633 nm": 69, "650 nm": 70}, "permittivity_at_633_nm": {"ε1": -13, "ε2": 17}, "interband_ε2": {"0.5 eV": 57, "0.75 eV": 52, "1 eV": 45, "1.25 eV": 34, "1.5 eV": 27, "2 eV": 16, "3 eV": 9.7, "5 eV": 4.4}, "plasmonic_quality_−ε1/ε2_at_633_nm": 0.76, "colour_CIELAB": {"L*": 84, "a*": 3, "b*": 4, "C*": 5}, "sunlight_absorbed_by_an_opaque_piece_percent": 31, "daylight_through_a_10_nm_film_percent": 29, "width_of_hyperbolic_range_eV": 0.0, "absorption_of_a_small_sphere_in_water_um2_per_um3": {"400 to 700 nm": 20, "700 to 1350 nm": 3.6}, "mean_interband_ε2_from_800_to_2500_nm": 42}, "structure": {"cell": {"a": 3.966, "c": 30.572}, "sites": [["Pd", "2a", 0, 0, 0], ["Pd", "4e", 0, 0, 0.203], ["Pd", "8g", 0, 0.5, 0.0621], ["Zn", "2b", 0, 0, 0.5], ["Sb", "4e", 0, 0, 0.1176], ["Te", "4e", 0, 0, 0.2914]], "relaxed_in": "r²SCAN", "starting_structure": "a calculated one from the Alexandria database"}, "ground_state": {"method": "r²SCAN", "program": "dft", "energy_above_hull_meV_per_atom": 95, "magnetic_order": "none"}, "notes_on_the_results": {"notes": ["The free electrons' plasma energy is 4.84 eV (5.6 across c and 2.6 along c). The plasmon is given for light polarised across c, where the crystal conducts best. That polarisation's ε₁ first rises through zero at 5.89 eV, but with an ε₂ of 3.1 that is too damped to count as a plasmon. With such a loss a zero counts only if its width is under a fifth of its energy, and this one's width is 3.30 eV. The lowest zero that is sharp, or has little loss, is the plasmon at 14.36 eV.", "For light polarised across c, the ε₂ of the transitions between bands is already over 1 at 0.3 eV, the lowest energy that is looked at, so no onset is given. A clear window, in which it stays under 1 just above the plasmon, is looked for only where the plasmon lies under 5 eV.", "At 633 nm, depending on the polarisation, it reflects 71% across c and 65% along c, a contrast of 7 points by the unrounded values.", "The absorption of a small sphere of it in water has no strong, clear peak between 0.5 and 5 eV, but rises to 101 μm² per μm³ by 5 eV. The sphere's plasmon needs ε₁ near −3.5 and a small ε₂.", "From 6.48 eV to 8 eV, the highest that is looked at, ε₁ is negative for one polarisation and positive for another, and that is the widest of several such stretches. But to count as hyperbolic it has to be larger in size than ε₂ in both, and no such range is 0.05 eV wide. Within that stretch it comes nearest at 7.48 eV, where ε is 0.76 + 3.0i across c and −1.1 + 3.0i along c."]}, "run_times": {"this_property": ["r²SCAN single point with independent-particle optics (12 atoms, 256 k-points, 128-point k-mesh for the optics, 209 bands, k·p interpolation between the k-points): 2.5 min on 4 vCPUs (Intel Xeon)."]}}